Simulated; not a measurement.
{"formula": "NiGeP", "space_group": "P2_1/c", "property": "band gap", "method": {"name": "HSE06, without phonons or spin–orbit coupling", "program": "dft", "known_error": "In our tests HSE06 closed several narrow gaps, of up to 0.3 eV, and an optical one of 0.75 eV. A zero can also be false where the real crystal has a lower symmetry."}, "structure": {"cell": {"a": 5.874, "b": 5.784, "c": 5.875, "beta": 119.97}, "sites": [["Ni", "4e", 0.2251, 0.0132, 0.4936], ["Ge", "4e", 0.3382, 0.6333, 0.6784], ["P", "4e", 0.1588, 0.1293, 0.8201]], "relaxed_in": "r²SCAN", "starting_structure": "a calculated one from the Alexandria database"}, "values": {"band_gap_eV": 0.0}, "ground_state": {"method": "r²SCAN", "program": "dft", "energy_above_hull_meV_per_atom": 47, "band_gap_eV": 0.0, "magnetic_order": "none"}, "run_times": {"this_property": ["HSE06 single point with band energies (12 atoms, 90 k-points, bands at 8 k-points): 27 s on 16 vCPUs (AMD EPYC)."]}}